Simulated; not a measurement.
{"formula": "Fe3Ir", "space_group": "Fm-3m", "property": "optical response and colour of a metal", "method": {"name": "r²SCAN", "program": "dft", "known_error": "In our tests on 21 metals, its reflectance near 633 nm missed the measured one by 4 percentage points in the median, but by 19 to 28 in copper, TiN and AuAl₂, and in an earlier test by 38 in VN."}, "notes": ["The spectrum is that of independent particles, without local fields or spin–orbit coupling. The free electrons' damping isn't calculated, but taken as 0.1 eV. The transitions between bands are smeared by 0.1 eV, and their lifetimes, which would smooth peaks and dips, are left out.", "A reflectance is a flat surface's at normal incidence, and the colour is that of its mirror reflection in daylight. They and ε are means over polarisations. The film is free-standing and has that mean ε, and the sunlight is AM1.5G. The sphere is far smaller than the wavelength, and a value for a range is a mean over photon energy. The dip is the lowest clear local minimum from 390 to 750 nm, and its place is only rough.", "These are the figures of the magnetic order that is given, and can change much with that order. The plasma energy and colour can be far off if the moments are false.", "The lowest plasmon is taken as the first energy at which ε₁ rises through zero with an ε₂ under 2, or under 5 if that zero is sharp. The strongest peak of energy loss can lie far higher. Over 8 eV ε₁ often grazes zero, so the plasmon can be many eV wide, and another zero could have counted. Its energy hasn't been tested against measurement.", "The remaining notes are on the crystal's structure and ground state.", "r²SCAN puts the magnetic metals Cr, Fe and Co too low in energy beside many of their compounds, so one that has been made can seem unstable, most of all where that element is among its competing phases.", "The magnetic orders were compared without spin–orbit coupling, which is strong on Ir, and can change which is lowest.", "r²SCAN can give a metal moments that are too large, or that the real one lacks, and can choose the wrong order."], "structure": {"cell": {"a": 5.882}, "sites": [["Fe", "4a", 0, 0, 0], ["Fe", "8c", 0.25, 0.25, 0.25], ["Ir", "4b", 0.5, 0.5, 0.5]], "relaxed_in": "r²SCAN", "starting_structure": "a calculated one from the Alexandria database"}, "values": {"unscreened_plasma_energy_of_free_electrons_eV": 5.56, "lowest_plasmon_eV": 15.95, "interband_onset_eV": null, "reflectance_percent": {"450 nm": 48, "550 nm": 57, "633 nm": 59, "650 nm": 59}, "permittivity_at_633_nm": {"ε1": -3.4, "ε2": 24}, "dip_in_reflectance": {"wavelength_nm": 430, "reflectance_percent": 47}, "interband_ε2": {"0.5 eV": 47, "0.75 eV": 51, "1 eV": 31, "1.25 eV": 32, "1.5 eV": 30, "2 eV": 23, "3 eV": 15, "5 eV": 7.1}, "plasmonic_quality_−ε1/ε2_at_633_nm": 0.14, "colour_CIELAB": {"L*": 80, "a*": -2, "b*": 8, "C*": 8}, "sunlight_absorbed_by_an_opaque_piece_percent": 38, "daylight_through_a_10_nm_film_percent": 21, "absorption_of_a_small_sphere_in_water_um2_per_um3": {"400 to 700 nm": 15, "700 to 1350 nm": 4.6}, "mean_interband_ε2_from_800_to_2500_nm": 38}, "ground_state": {"method": "r²SCAN", "program": "dft", "energy_above_hull_meV_per_atom": 7, "magnetic_order": "ferromagnetic"}, "notes_on_the_results": {"notes": ["The mean ε₁ first rises through zero at 2.76 eV, but with an ε₂ of 14 that is too damped to count as a plasmon. The lowest zero that is sharp, or has little loss, is the plasmon at 15.95 eV.", "Up to 8 eV, the mean ε₂ of the transitions between bands has local peaks of 51 at 0.6 eV and 21 at 3.8 eV. It is already over 1 at 0.3 eV, the lowest energy that is looked at, so no onset is given. A clear window, in which it stays under 1 just above the plasmon, is looked for only where the plasmon lies under 5 eV.", "The absorption of a small sphere of it in water has no strong, clear peak between 0.5 and 5 eV, but rises to 75 μm² per μm³ by 5 eV. The sphere's plasmon needs ε₁ near −3.5 and a small ε₂.", "The remaining notes are on the crystal's structure and ground state.", "The crystal lies 7 meV per atom above another structure of this formula, one built by analogy with a form of Fe₃Co, in space group P4/mmm."]}, "run_times": {"this_property": ["r²SCAN single point with independent-particle optics (4 atoms, 16×16×16 k-mesh, 37 empty bands, spin-polarised): 4.9 min on 4 vCPUs (AMD EPYC)."]}}